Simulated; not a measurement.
{"formula": "Hf7ZrO16", "space_group": "I-4m2", "property": "infrared spectrum", "method": {"name": "r²SCAN, from the harmonic vibrations at Γ and the Born charges", "program": "dft", "known_error": "In our tests of r²SCAN on 200 measured infrared and Raman lines of 41 crystals, half of the frequencies were within 1.6% and nine in ten within 7%, soft ones worst, but no intensity was compared with a measurement."}, "notes": ["By symmetry, the optical modes are 10A1 + 5B1, seen in Raman spectra alone; 12B2 + 18E, seen in both Raman and infrared spectra; and 6A2, seen in neither.", "Only a few kinds of bond are examined in naming a mode's motion, so it may also stretch others.", "The lines are at their harmonic, transverse frequencies. Stability away from Γ wasn't calculated. Intensities are areas, averaged over directions and for a mole of the formula as it's written. A relative one has the largest as 100, and is null where symmetry forbids the line. Brackets give the direction of the field that is absorbed. Only the main shares of the kinetic energy are given.", "The values leave out spin–orbit coupling.", "The remaining notes are on the crystal's structure and ground state.", "The gap in r²SCAN is typically 20 to 30% too narrow, by our tests."], "values": {"infrared_active_lines": 30, "strongest_line_cm-1": 463, "its_intensity_km_per_mol": 9702, "total_intensity_km_per_mol": 25637, "highest_polar_longitudinal_frequency_cm-1": 727, "lines": [{"frequency_cm-1": 64, "symmetry": "E (⊥ c)", "relative_intensity": 61, "raman_active": true, "kinetic_energy": "O 89%", "motion": "stretches Hf–O"}, {"frequency_cm-1": 66, "symmetry": "A2", "relative_intensity": null, "raman_active": false, "kinetic_energy": "Hf 83%, O 17%"}, {"frequency_cm-1": 75, "symmetry": "B2 (∥ c)", "relative_intensity": 0, "raman_active": true, "kinetic_energy": "Hf 76%, O 17%"}, {"frequency_cm-1": 85, "symmetry": "B1", "relative_intensity": null, "raman_active": true, "kinetic_energy": "Hf 97%"}, {"frequency_cm-1": 86, "symmetry": "A2", "relative_intensity": null, "raman_active": false, "kinetic_energy": "Hf 97%"}, {"frequency_cm-1": 91, "symmetry": "E (⊥ c)", "relative_intensity": 1, "raman_active": true, "kinetic_energy": "Hf 89%"}, {"frequency_cm-1": 106, "symmetry": "E (⊥ c)", "relative_intensity": 0, "raman_active": true, "kinetic_energy": "Hf 89%"}, {"frequency_cm-1": 113, "symmetry": "A1", "relative_intensity": null, "raman_active": true, "kinetic_energy": "Hf 99%"}, {"frequency_cm-1": 116, "symmetry": "E (⊥ c)", "relative_intensity": 0, "raman_active": true, "kinetic_energy": "Hf 92%"}, {"frequency_cm-1": 129, "symmetry": "B2 (∥ c)", "relative_intensity": 0, "raman_active": true, "kinetic_energy": "Hf 66%, Zr 31%"}, {"frequency_cm-1": 145, "symmetry": "E (⊥ c)", "relative_intensity": 0, "raman_active": true, "kinetic_energy": "Hf 89%"}, {"frequency_cm-1": 170, "symmetry": "B1", "relative_intensity": null, "raman_active": true, "kinetic_energy": "O 100%", "motion": "stretches Hf–O"}, {"frequency_cm-1": 175, "symmetry": "E (⊥ c)", "relative_intensity": 0, "raman_active": true, "kinetic_energy": "Hf 58%, O 36%"}, {"frequency_cm-1": 178, "symmetry": "A1", "relative_intensity": null, "raman_active": true, "kinetic_energy": "O 100%"}, {"frequency_cm-1": 197, "symmetry": "A1", "relative_intensity": null, "raman_active": true, "kinetic_energy": "Hf 88%"}, {"frequency_cm-1": 205, "symmetry": "B2 (∥ c)", "relative_intensity": 0, "raman_active": true, "kinetic_energy": "Hf 83%"}, {"frequency_cm-1": 219, "symmetry": "E (⊥ c)", "relative_intensity": 0, "raman_active": true, "kinetic_energy": "Hf 40%, Zr 39%, O 22%"}, {"frequency_cm-1": 239, "symmetry": "B2 (∥ c)", "relative_intensity": 0, "raman_active": true, "kinetic_energy": "Hf 59%, Zr 27%"}, {"frequency_cm-1": 267, "symmetry": "A2", "relative_intensity": null, "raman_active": false, "kinetic_energy": "O 84%, Hf 16%"}, {"frequency_cm-1": 273, "symmetry": "B2 (∥ c)", "relative_intensity": 0, "raman_active": true, "kinetic_energy": "O 78%"}, {"frequency_cm-1": 312, "symmetry": "A1", "relative_intensity": null, "raman_active": true, "kinetic_energy": "O 100%", "motion": "stretches Hf–O"}, {"frequency_cm-1": 321, "symmetry": "B2 (∥ c)", "relative_intensity": 67, "raman_active": true, "kinetic_energy": "O 83%", "motion": "stretches Hf–O"}, {"frequency_cm-1": 323, "symmetry": "B1", "relative_intensity": null, "raman_active": true, "kinetic_energy": "O 100%", "motion": "stretches Hf–O"}, {"frequency_cm-1": 324, "symmetry": "A2", "relative_intensity": null, "raman_active": false, "kinetic_energy": "O 100%", "motion": "stretches Hf–O"}, {"frequency_cm-1": 326, "symmetry": "E (⊥ c)", "relative_intensity": 0, "raman_active": true, "kinetic_energy": "O 99%"}, {"frequency_cm-1": 338, "symmetry": "A1", "relative_intensity": null, "raman_active": true, "kinetic_energy": "O 93%"}, {"frequency_cm-1": 340, "symmetry": "B2 (∥ c)", "relative_intensity": 2, "raman_active": true, "kinetic_energy": "O 91%"}, {"frequency_cm-1": 340, "symmetry": "E (⊥ c)", "relative_intensity": 0, "raman_active": true, "kinetic_energy": "O 90%"}, {"frequency_cm-1": 386, "symmetry": "E (⊥ c)", "relative_intensity": 0, "raman_active": true, "kinetic_energy": "O 58%, Hf 32%"}, {"frequency_cm-1": 446, "symmetry": "E (⊥ c)", "relative_intensity": 0, "raman_active": true, "kinetic_energy": "O 99%"}, {"frequency_cm-1": 457, "symmetry": "E (⊥ c)", "relative_intensity": 31, "raman_active": true, "kinetic_energy": "O 98%", "motion": "stretches Hf–O"}, {"frequency_cm-1": 459, "symmetry": "B2 (∥ c)", "relative_intensity": 0, "raman_active": true, "kinetic_energy": "O 100%", "motion": "stretches Hf–O"}, {"frequency_cm-1": 461, "symmetry": "A1", "relative_intensity": null, "raman_active": true, "kinetic_energy": "O 100%"}, {"frequency_cm-1": 463, "symmetry": "E (⊥ c)", "relative_intensity": 100, "raman_active": true, "kinetic_energy": "O 94%", "motion": "stretches Hf–O"}, {"frequency_cm-1": 525, "symmetry": "B2 (∥ c)", "relative_intensity": 0, "raman_active": true, "kinetic_energy": "O 93%"}, {"frequency_cm-1": 526, "symmetry": "A1", "relative_intensity": null, "raman_active": true, "kinetic_energy": "O 94%", "motion": "stretches Hf–O"}, {"frequency_cm-1": 527, "symmetry": "E (⊥ c)", "relative_intensity": 0, "raman_active": true, "kinetic_energy": "O 94%"}, {"frequency_cm-1": 557, "symmetry": "E (⊥ c)", "relative_intensity": 0, "raman_active": true, "kinetic_energy": "O 100%", "motion": "stretches Hf–O"}, {"frequency_cm-1": 586, "symmetry": "E (⊥ c)", "relative_intensity": 0, "raman_active": true, "kinetic_energy": "O 97%", "motion": "stretches Hf–O"}, {"frequency_cm-1": 588, "symmetry": "B1", "relative_intensity": null, "raman_active": true, "kinetic_energy": "O 98%", "motion": "stretches Hf–O"}, {"frequency_cm-1": 589, "symmetry": "A2", "relative_intensity": null, "raman_active": false, "kinetic_energy": "O 98%", "motion": "stretches Hf–O"}, {"frequency_cm-1": 600, "symmetry": "B2 (∥ c)", "relative_intensity": 0, "raman_active": true, "kinetic_energy": "O 97%"}, {"frequency_cm-1": 607, "symmetry": "B2 (∥ c)", "relative_intensity": 0, "raman_active": true, "kinetic_energy": "O 98%", "motion": "stretches Hf–O"}, {"frequency_cm-1": 608, "symmetry": "A2", "relative_intensity": null, "raman_active": false, "kinetic_energy": "O 99%", "motion": "stretches Hf–O"}, {"frequency_cm-1": 660, "symmetry": "A1", "relative_intensity": null, "raman_active": true, "kinetic_energy": "O 100%", "motion": "stretches Hf–O"}, {"frequency_cm-1": 672, "symmetry": "E (⊥ c)", "relative_intensity": 0, "raman_active": true, "kinetic_energy": "O 99%", "motion": "stretches Hf–O"}, {"frequency_cm-1": 691, "symmetry": "A1", "relative_intensity": null, "raman_active": true, "kinetic_energy": "O 99%"}, {"frequency_cm-1": 695, "symmetry": "E (⊥ c)", "relative_intensity": 0, "raman_active": true, "kinetic_energy": "O 99%", "motion": "stretches Hf–O"}, {"frequency_cm-1": 695, "symmetry": "B2 (∥ c)", "relative_intensity": 0, "raman_active": true, "kinetic_energy": "O 99%", "motion": "stretches Hf–O"}, {"frequency_cm-1": 731, "symmetry": "A1", "relative_intensity": null, "raman_active": true, "kinetic_energy": "O 100%", "motion": "stretches Hf–O"}, {"frequency_cm-1": 731, "symmetry": "B1", "relative_intensity": null, "raman_active": true, "kinetic_energy": "O 100%", "motion": "stretches Hf–O"}]}, "structure": {"cell": {"a": 7.16, "c": 10.412}, "sites": [["Hf", "2a", 0, 0, 0], ["Hf", "4f", 0, 0.5, 0.0005], ["Hf", "8h", 0.2501, 0.7501, 0.25], ["Zr", "2b", 0, 0, 0.5], ["O", "8i", 0.2484, 0, 0.152], ["O", "8i", 0.2504, 0, 0.9021], ["O", "8i", 0.2503, 0, 0.6521], ["O", "8i", 0.2515, 0, 0.4013]], "relaxed_in": "r²SCAN", "starting_structure": "an ordered model of a disordered alloy, made by putting other elements into a structure from the Materials Project or the Crystallography Open Database and relaxing it with the learned potential PET-OMat"}, "ground_state": {"method": "r²SCAN", "program": "dft", "energy_above_hull_meV_per_atom": 45, "magnetic_order": "none"}, "notes_on_the_results": {"notes": ["The Born charges, as means over directions and each element's atoms, are 5.28 for Hf, 5.36 for Zr and −2.64 for O. A line's dipole needn't follow from the mean Born charges, since their principal values run from −3.52 to −2.05 for O."]}, "run_times": {"this_property": ["r²SCAN DFPT Γ-point phonons, permittivity and Born charges with their ground state (24 atoms, 75 k-points, further k-points of its own for the field's response): 4.7 min on 4 vCPUs (AMD EPYC 9R45)."]}}